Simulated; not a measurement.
{"formula": "Mg2Ag2Zn3", "space_group": "C2/m", "property": "orbital make-up of the electronic states", "method": {"name": "r²SCAN, with Löwdin's projections of the states", "program": "our DFT code", "known_error": "In our tests on 61 crystals, our DFT code and VASP agreed within 0.05 eV on a centre and 1 point on a share nine times in ten, but another choice of orbitals often changes a share by 10 to 60% of itself, and typically moves a centre by 0.1 eV, or by 0.3 for an early metal's d and 0.7 for a metal's p."}, "notes": ["Our DFT code projects the states on free atoms' orbitals, made orthogonal by Löwdin's method, and our own script averages over energy, so counts and shares are approximate.", "A shell's centre is the mean energy of the middle 80% of its filled states, over all its element's atoms, and its marks are the means around their 10% and 90% points. Its count includes its share of the bonds, so a formally empty shell has one too.", "In our tests against measurement (in arXiv:1505.05245 and arXiv:2007.11150), r²SCAN put the d states of Zn and Cd 1.6 to 3.2 eV too high.", "Energies are from the Fermi level, and states are counted down to −12 eV, or −17 for Zn 3d. A shell may have gaps between its marks, so its centre is a mean and needn't be a level. Weight in a distant band can pull a mark far out, and the centre too.", "Densities of states are of both spins, and are converged to about 5%, except beside narrow peaks and in dips. Those at the Fermi level are averaged over about 0.1 eV, so beside a steep edge they take in its tail."], "caution": "Some of these results are doubtful; see the notes after them.", "values": {"filled_shells": {"Ag 4d": {"electrons_per_atom": 9.9, "centre_eV": -5.55, "lower_mark_eV": -6.7, "upper_mark_eV": -4.8}, "Zn 3d": {"electrons_per_atom": 10.0, "centre_eV": -7.7, "lower_mark_eV": -8.1, "upper_mark_eV": -7.1}}, "states_at_the_fermi_level_per_eV_per_atom": 0.27, "mean_states_per_eV_per_atom_in_ranges_from_the_fermi_level": {"−1.5 to 0 eV": 0.3, "−0.3 to 0 eV": 0.27, "0 to 0.3 eV": 0.29, "0 to 1.5 eV": 0.25}, "shares_at_the_fermi_level_percent": {"Ag 4d": 3, "Zn 3d": 1, "the rest": 96}, "states_at_the_fermi_level_per_eV_per_atom_of_its_element": {"Ag 4d": 0.029, "Zn 3d": 0.005}}, "structure": {"cell": {"a": 9.226, "b": 4.383, "c": 6.415, "beta": 110.77}, "sites": [["Mg", "4i", 0.3559, 0, 0.2516], ["Ag", "4i", 0.3567, 0, 0.7983], ["Zn", "2a", 0, 0, 0], ["Zn", "4i", 0.1113, 0, 0.4304]], "relaxed_in": "r²SCAN", "starting_structure": "a calculated one from the Alexandria database"}, "ground_state": {"method": "r²SCAN", "program": "our DFT code", "energy_above_hull_meV_per_atom": 60, "magnetic_order": "none"}, "notes_on_the_results": {"notes": ["Within 1.5 eV of the Fermi level the density of states, per eV and atom and averaged over about 0.1 eV, is highest (0.33) at −1.20 eV. Within 1.5 eV of the Fermi level it is lowest (0.20) at +1.15 eV.", "The rest of the states lies in shells that aren't named, such as most elements' outer s, or in no orbital, as between the atoms. At the Fermi level it is so large that the named shells are a poor description. Most metals' empty p shells aren't projected on, so their neighbours' counts and shares take in part of that weight."]}, "run_times": {"this_property": ["Our DFT code, r²SCAN single point with density of states (7 atoms, 486 k-points, 3,179-point k-mesh for the density of states): 26 s on 16 vCPUs (AMD EPYC)."]}}